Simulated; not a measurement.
{"formula": "BaBiO2F", "space_group": "P2_1/m", "property": "electric field gradients and quadrupole couplings", "method": {"name": "r²SCAN", "program": "dft", "known_error": "In our tests on 74 crystals, 83 quadrupole couplings of various elements lay typically 10% from the measured ones, and within 25% four times in five, though small ones can be far off."}, "notes": ["The gradients are for atoms at rest. Vzz is the tensor's principal value of largest size. A coupling is the size of eQVzz/h, for the isotope's tabulated quadrupole moment Q (Stone, IAEA, INDC(NDS)-0833, 2021, and for Bi arXiv:2503.19488). A site's number counts its element's sites in the structure's order. The gradients are calculated with harder PAW data than usual, which can change the gradients at elements other than Bi by about a tenth.", "Spin–orbit coupling is left out, which can move the gradients at and beside Bi. In our tests it moved some heavy elements' by next to nothing, and Bi's in Bi₂Se₃ by over half."], "caution": "Some of these results are doubtful; see the notes after them.", "structure": {"cell": {"a": 6.986, "b": 4.308, "c": 8.205, "beta": 118.02}, "sites": [["Ba", "2e", 0.2239, 0.25, 0.4665], ["Bi", "2e", 0.1826, 0.25, 0.9622], ["O", "2e", 0.0254, 0.25, 0.6796], ["O", "2e", 0.9367, 0.25, 0.0522], ["F", "2e", 0.529, 0.25, 0.3683]], "relaxed_in": "r²SCAN", "starting_structure": "a calculated one from the Open Quantum Materials Database"}, "values": {"sites": {"Ba": {"Vzz_1e21_V_per_m2": 11.5, "asymmetry": 0.38, "isotope": "137Ba", "quadrupole_coupling_size_MHz": 65.6, "highest_NQR_line_MHz": 33.6}, "Bi": {"Vzz_1e21_V_per_m2": -60.3, "asymmetry": 0.74, "Vzz_axis": "at 35° to its shortest bond (to O)", "isotope": "209Bi", "quadrupole_coupling_size_MHz": 615, "highest_NQR_line_MHz": 97.9}, "O1": {"Vzz_1e21_V_per_m2": 7.21, "asymmetry": 0.25, "isotope": "17O", "quadrupole_coupling_size_MHz": 4.46, "highest_NQR_line_MHz": 1.32}, "O2": {"Vzz_1e21_V_per_m2": -6.3, "asymmetry": 0.51, "isotope": "17O", "quadrupole_coupling_size_MHz": 3.9, "highest_NQR_line_MHz": 1.12}, "F": {"Vzz_1e21_V_per_m2": -0.34, "asymmetry": 0.87}}}, "ground_state": {"method": "r²SCAN", "program": "dft", "energy_above_hull_meV_per_atom": 50, "magnetic_order": "none"}, "notes_on_the_results": {"notes": ["By Löwdin's projections, Bi's p orbital along the axis of Vzz holds 0.74 electrons, and the two across it 0.54 each on average. These counts move charge from anions to cations, so they compare only between sites with like neighbours, and to about 0.03 electron. In our tests such counts followed large changes of a gradient, but not always those of about 10%.", "Where the asymmetry is near 1, Vzz's sign and axis say little.", "The remaining notes are on the crystal's structure and ground state.", "The crystal's relaxation moved far from the starting structure.", "Without spin–orbit coupling, a wide gap in r²SCAN of an oxide of Bi is typically within about 10% of the measured edge of absorption."]}, "run_times": {"this_property": ["r²SCAN single point with electric field gradients (10 atoms, 180 k-points, 800 eV cutoff): 39 s on 4 vCPUs (AMD EPYC).", "r²SCAN single point (10 atoms, 180 k-points): 30 s on 4 vCPUs (AMD EPYC).", "Together these used 4.6 vCPU-minutes."]}}